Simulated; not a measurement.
{"formula": "Hf6NS", "space_group": "R-3", "property": "electric field gradients and quadrupole couplings", "method": {"name": "r²SCAN", "program": "dft", "known_error": "In our tests on 74 crystals, 83 quadrupole couplings of various elements lay typically 10% from the measured ones, and within 25% four times in five, though small ones can be far off."}, "notes": ["The gradients are for atoms at rest. Vzz is the tensor's principal value of largest size. A coupling is the size of eQVzz/h, for the isotope's tabulated quadrupole moment Q (Stone, IAEA, INDC(NDS)-0833, 2021).", "Spin–orbit coupling is left out, which can move the gradients at and beside Hf. In our tests it moved some heavy elements' by next to nothing, and Bi's in Bi₂Se₃ by over half."], "caution": "Some of these results are doubtful; see the notes after them.", "structure": {"cell": {"a": 5.697, "c": 16.255}, "sites": [["Hf", "18f", 0.0057, 0.3486, 0.5907], ["N", "3a", 0, 0, 0], ["S", "3b", 0, 0, 0.5]], "relaxed_in": "r²SCAN", "starting_structure": "a calculated one from the Alexandria database"}, "values": {"sites": {"Hf": {"Vzz_1e21_V_per_m2": -16.7, "asymmetry": 0.44, "isotope": "177Hf", "quadrupole_coupling_size_MHz": 1365, "highest_NQR_line_MHz": 286}, "N": {"Vzz_1e21_V_per_m2": -0.22, "asymmetry": 0.0, "Vzz_axis": "along c", "isotope": "14N", "quadrupole_coupling_size_MHz": 0.11, "highest_NQR_line_MHz": 0.082}, "S": {"Vzz_1e21_V_per_m2": -0.66, "asymmetry": 0.0, "isotope": "33S", "quadrupole_coupling_size_MHz": 1.1, "highest_NQR_line_MHz": 0.552}}}, "ground_state": {"method": "r²SCAN", "program": "dft", "energy_above_hull_meV_per_atom": 79, "magnetic_order": "none"}, "notes_on_the_results": {"notes": ["By Löwdin's projections, N's p orbital along the axis of Vzz holds 1.42 electrons, and the two across it 1.39 each on average. These counts move charge from anions to cations, so they compare only between sites with like neighbours, and to about 0.03 electron. In our tests an imbalance of under 0.2 electron followed the gradient poorly.", "At Hf and S, a coarser mesh of k-points may change the gradient by up to a quarter, or by 0.04 × 10²¹ V/m² where it is small."]}, "run_times": {"this_property": ["r²SCAN single point with electric field gradients, 2 runs (8 atoms): 19 s (11×11×11 k-mesh) and 25 s (2,700 k-points) on 16 vCPUs (AMD EPYC).", "r²SCAN single point (8 atoms, 675 k-points): 52 s on 4 vCPUs (Intel Xeon).", "Together these used 15 vCPU-minutes."]}}